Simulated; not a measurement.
{"formula": "MgRuF6", "space_group": "R-3", "property": "dielectric response", "method": {"name": "r²SCAN finite displacements for the vibrations and the Born charges, by forces and Berry phases, and HSE06 perturbation theory for the electronic permittivity, at 0 K, in its magnetic order and averaged over that order's domains", "program": "dft", "known_error": "In our tests of this method on magnetic insulators in which HSE06 gave a value, most of them with a U, the electronic permittivity was typically 5% from the measured one (12 crystals, whose mean errors reached 10%), and the static one typically 7% (15, many measured at room temperature, whose mean errors reached 21%), but no tested crystal had a moment on a 4d or 5d metal."}, "notes": ["Perturbation theory here doesn't take r²SCAN with spin, so the electronic permittivity is HSE06's, on the same structure.", "The indices and the reflectance, at normal incidence, hold well below the gap and above the vibrations, and the polarisability is by Clausius and Mossotti's relation. A single permittivity is a mean over directions, and the single index and the reflectance follow from the mean electronic permittivity. The principal indices are listed lowest first, and the birefringence is their spread.", "Tensors have x along a and y in the plane of a and b, and a Born tensor is that of the atom at its site's listed position, with a row for each direction of the field.", "The listed frequencies are harmonic, at Γ and transverse, with each degenerate set given once. Stability away from Γ wasn't calculated.", "The remaining notes are on the crystal's structure and ground state.", "r²SCAN can choose the wrong magnetic order, or give one to a crystal that really has none."], "caution": "Some of these results are doubtful; see the notes after them.", "values": {"static_permittivity": 5.0, "electronic_permittivity": 2.39, "ionic_permittivity": 2.61, "refractive_index": 1.54, "principal_refractive_indices": [1.541, 1.541, 1.553], "birefringence": 0.012, "reflectance_below_the_gap": 0.046, "electronic_polarisability_Å3_per_formula_unit": 7.56, "static_permittivity_tensor": [[4.87, 0, 0], [0, 4.87, 0], [0, 0, 5.26]], "electronic_permittivity_tensor": [[2.37, 0, 0], [0, 2.37, 0], [0, 0, 2.41]], "born_charges_e": [{"site": "Mg", "mean": 2.51, "tensor": [[2.41, -0.49, 0], [0.49, 2.41, 0], [0, 0, 2.7]]}, {"site": "Ru", "mean": 3.82, "tensor": [[3.82, 0.14, 0], [-0.14, 3.82, 0], [0, 0, 3.81]]}, {"site": "F", "mean": -1.05, "tensor": [[-1.04, -0.42, 0.52], [-0.53, -1.04, 0.53], [0.54, 0.47, -1.09]]}], "infrared_active_frequencies_cm-1": [200, 239, 260, 264, 387, 391, 570, 579], "permittivity_that_each_adds": [0.23, 0.2, 0.24, 0.45, 0.39, 0.2, 0.6, 0.3], "other_optical_frequencies_cm-1": [126, 204, 259, 267, 447, 645], "highest_polar_longitudinal_frequency_cm-1": 701}, "structure": {"cell": {"a": 5.036, "c": 13.68}, "sites": [["Mg", "3a", 0, 0, 0], ["Ru", "3b", 0, 0, 0.5], ["F", "18f", 0.0075, 0.378, 0.2493]], "relaxed_in": "r²SCAN", "starting_structure": "a calculated one, made by putting other elements into a structure from the Materials Project or the Crystallography Open Database and relaxing it with the learned potential PET-OMat"}, "ground_state": {"method": "r²SCAN", "program": "dft", "energy_above_hull_meV_per_atom": 0, "magnetic_order": "antiferromagnetic", "kind_of_order_is_decided_in_this_method": false}, "notes_on_the_results": {"notes": ["Of the 2.61 that the ions add to the mean permittivity, 0.60 comes from the vibration at 570 cm⁻¹ (kinetic energy 76% F and 23% Ru), 0.45 from that at 264 cm⁻¹ (48% F, 32% Mg and 20% Ru) and 0.39 from that at 387 cm⁻¹ (55% Mg, 32% F and 13% Ru). The lowest vibration that adds 0.1 or more is at 200 cm⁻¹ (95% F), and adds 0.23. The polar vibrations' mean frequency, weighted by what each adds and taken over inverse squares, is 318 cm⁻¹.", "The lowest optical vibration's kinetic energy is 100% F, and the highest one's 100% F.", "Where the gap without exact exchange is narrow or closed, as it is here, HSE06's electronic permittivity can be far off.", "The structure's symmetry forbids piezoelectricity.", "For comparison, the crystal was relaxed again and calculated wholly in PBEsol, with a U of 3.5 eV on Ru. Its volume there is 3.3% larger. Its gap on the k-mesh is then 1.75 eV. That gives a mean electronic permittivity of 2.56 and a static one of 5.21, with the lowest vibration at 107 cm⁻¹. That relaxation, and any run in PBEsol with phonons or Berry phases, count in this record's times, but not in its values.", "The remaining notes are on the crystal's structure and ground state.", "The magnetic order is undecided, since the lowest states are too close to rank with confidence.", "A distortion to a lower symmetry strains the crystal by up to 1.0% and shifts atoms by up to 0.03 Å, which is averaged out in the structure that is given.", "Without a U, the gap in r²SCAN of a compound with moments on an open d shell can be several times too narrow.", "The ground state leaves out spin–orbit coupling, which is strong on Ru, and can change or remove the moments, and with them the order and any gap."]}, "run_times": {"this_property": ["r²SCAN finite-difference Γ-point phonons with their ground state (16 atoms, 210 k-points, spin-polarised): 52 min on 16 vCPUs (AMD EPYC).", "r²SCAN single point with Berry-phase polarisation, 25 runs (16 atoms, 280 k-points, spin-polarised): 30 to 72 s each on 16 vCPUs, summing to 21 min.", "HSE06 single point (16 atoms, 48 k-points, spin-polarised): 60 s on 16 vCPUs (AMD EPYC).", "HSE06 DFPT permittivity and Born charges with their ground state (16 atoms, 48 k-points, further k-points of its own for the field's response, spin-polarised): 6.5 min on 32 vCPUs (AMD EPYC).", "PBEsol+U single point, 4 runs (16 atoms, spin-polarised): from 8 s (24 k-points, light settings) to 16 s (60 k-points) on 4 vCPUs (AMD EPYC), summing to 45 s.", "PBEsol+U single point (16 atoms, 210 k-points, spin-polarised): 19 s on 16 vCPUs (AMD EPYC).", "PBEsol+U search for the lowest filling of the orbitals, 2 runs (16 atoms, 18 k-points, spin-polarised, light settings): 7 to 40 s each on 4 vCPUs (AMD EPYC).", "PBEsol+U relaxation (16 atoms, 60 k-points, spin-polarised, 8 steps): 16 s on 16 vCPUs (AMD EPYC).", "PBEsol+U single point with band energies, 2 runs (16 atoms, 210 k-points, spin-polarised): 17 s (bands at 29 k-points) and 25 s (bands at 133 k-points) on 16 vCPUs (AMD EPYC).", "PBEsol+U DFPT Γ-point phonons, permittivity and Born charges with their ground state (16 atoms, 80 k-points, further k-points of its own for the field's response, spin-polarised): 2.8 min on 16 vCPUs (AMD EPYC).", "Together these used 24 vCPU-hours."]}}